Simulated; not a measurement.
{"formula": "Sr2LaInSe5", "space_group": "Cmc2_1", "property": "Bader charges", "method": {"name": "r²SCAN+rVV10, with Bader's analysis of the density", "program": "our DFT code", "known_error": "In our tests on over 100 crystals, our DFT code's and VASP's mean charges of an element differed by 0.01 e in the median, and by about 0.3 e at most, in perchlorates, where our DFT code's match a calculation with all the electrons."}, "notes": ["Sites are numbered by element in the order of the structure's list, and are given only where an element's atoms differ by 0.05 e or more.", "A Bader charge is not an oxidation state: in a salt it's usually smaller, and in an alloy it also counts how the atoms share the space.", "Our own script averages the atoms' charges, and gives any maximum of the density on a bond between two like atoms of a non-metal or metalloid to those atoms.", "The remaining notes are on the crystal's structure and ground state.", "The gap in r²SCAN+rVV10 is typically 20 to 30% too narrow, by our tests."], "structure": {"cell": {"a": 4.26, "b": 18.636, "c": 12.938}, "sites": [["Sr", "4a", 0, 0.1127, 0], ["Sr", "4a", 0, 0.1277, 0.3663], ["La", "4a", 0, 0.2123, 0.664], ["In", "4a", 0, 0.4541, 0.2388], ["Se", "4a", 0, 0.0463, 0.6223], ["Se", "4a", 0, 0.2888, 0.0062], ["Se", "4a", 0, 0.3193, 0.3234], ["Se", "4a", 0, 0.3677, 0.6802], ["Se", "4a", 0, 0.4933, 0.9181]], "relaxed_in": "r²SCAN+rVV10", "starting_structure": "a calculated one from the Alexandria database"}, "values": {"mean_charges_e": {"Sr": 1.54, "La": 1.81, "In": 1.09, "Se": -1.2}, "charges_of_unlike_sites_e": {"Se1": -0.92, "Se2": -1.32, "Se3": -1.23, "Se4": -1.39, "Se5": -1.11}, "mean_basin_volumes_Å3": {"Sr": 19.9, "La": 21.7, "In": 19.5, "Se": 35.2}}, "ground_state": {"method": "r²SCAN+rVV10", "program": "our DFT code", "energy_above_hull_meV_per_atom": 39, "magnetic_order": "none"}, "run_times": {"this_property": ["Our DFT code, r²SCAN+rVV10 single point with Bader charges (18 atoms, 80 k-points): 26 s on 16 vCPUs (AMD EPYC)."]}}